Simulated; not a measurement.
{"material": "amorphous Ga₅₁In₃₀Al₁₁Sn₈ oxide", "family": "amorphous oxide semiconductors", "design": {"base": "Ga", "second": "Sn", "second_percent": 8, "third": "Al", "third_percent": 11, "fourth": "In", "fourth_percent": 30}, "nominal_atomic_percent": {"Al": 4.33, "Ga": 20.08, "In": 11.81, "O": 60.63, "Sn": 3.15}, "method": "The learned potential PET-MAD-S 1.6 cooled 6 melts of about 100 atoms (starting temperature 3100 to 3700 K) at 67 to 81 K/ps, with its pressure corrected to DFT's, to 45% of their starting temperature, and then to 300 K in a few ps. r²SCAN+rVV10 then relaxed each glass's atoms and volume at 0 K. Springs kept the hot anions from pairing. So fast a quench leaves more disorder than a real glass has, and the composition may really crystallise or unmix. VASP then calculated the cells in r²SCAN+rVV10 at one k-point, without spin. A cell counts as relaxed if no force is over 0.15 eV/Å. A learned potential proposes how the ions follow a strain or a field, and directions in which it slides are pinned. That can leave one cell's modulus a fifth too high. The moduli are Voigt's averages, an upper bound. Neighbours are counted within 1.32 times the cation's usual distance to its three nearest anions, and their means are over the cations. The mean bond length averages each kind of bond's median. The formation energy is from the elements' crystals and molecules, whose runs had their own cutoff and k-meshes, with no correction. The electrons' responses are plain r²SCAN's. The spectrum is of independent electrons on a finer mesh, with the empty bands raised by HSE06's shift. Tauc's line is fitted where α is 30,000 to 200,000 per cm, and no gap is given where it ends well below the cells' lowest transitions. The index is at 633 nm, from ε∞ in a finite field, with that spectrum's dispersion.", "check_against_measurements": {"summary": "Against measurements on dense films and bulk glasses of oxides and oxynitrides, this method's mean error, and its root-mean-square error in a change, were: density 1% low and 5% (45 cases); Young's modulus 18% low and 21% (29 cases); index 1% high and 3% (34 cases); dielectric constant κ 3% low and 37% (76 cases); Tauc gap 13% low and 23% (31 cases, and 1 with no value). Over amorphous materials of all sorts, they were 1% high and 2% for 50 bond lengths, and 1% high and 13% for 53 coordination numbers. No formation energy or thermal conductivity was compared.", "properties": {"density": {"bar": "met", "least_change_taken_as_resolved": "12%"}, "Young's modulus": {"bar": "missed, with an error in a change of 21% (23% among films), against a bar of 11% and 64% for predicting no change", "least_change_taken_as_resolved": "26%"}, "refractive index": {"bar": "missed, with an error in a change of 4.1% among films, against a bar of 3.5% and 19% for predicting no change", "least_change_taken_as_resolved": "7%"}, "dielectric constant κ": {"bar": "missed, with an error in a change of 37% (45% among films), against a bar of 15% and 90% for predicting no change", "least_change_taken_as_resolved": "57%"}, "mean bond length": {"bar": "missed, with an error in a change of 2.7% among films, against a bar of 2% and 22% for predicting no change", "least_change_taken_as_resolved": "4%"}, "mean coordination number": {"bar": "missed, with an error in a change of 13% (15% among films), against a bar of 10% and 69% for predicting no change", "least_change_taken_as_resolved": "17%"}}}, "density_g_per_cm3": {"mean": 5.761, "standard_error": 0.031, "cells": 6}, "youngs_modulus_gpa": {"mean": 128.273, "standard_error": 3.075, "cells": 6}, "refractive_index": {"mean": 1.958, "standard_error": 0.006, "cells": 4}, "static_dielectric_constant": {"mean": 12.734, "standard_error": 0.261, "cells": 4}, "mean_coordination": {"mean": 5.064, "standard_error": 0.042, "cells": 6}, "mean_bond_length_angstrom": {"mean": 1.991, "standard_error": 0.006, "cells": 6}, "formation_energy_ev_per_atom": {"mean": -2.053, "standard_error": 0.013, "cells": 6}, "reuss_lower_bound_on_youngs_modulus_gpa": 122.384, "neighbours": {"Al": {"O": {"number": 4.615, "median_distance_angstrom": 1.807}}, "Ga": {"O": {"number": 4.658, "median_distance_angstrom": 1.898}}, "In": {"O": {"number": 5.743, "median_distance_angstrom": 2.159}}, "O": {"Al": {"number": 0.331, "median_distance_angstrom": 1.807}, "Ga": {"number": 1.544, "median_distance_angstrom": 1.898}, "In": {"number": 1.11, "median_distance_angstrom": 2.159}, "Sn": {"number": 0.301, "median_distance_angstrom": 2.048}}, "Sn": {"O": {"number": 5.737, "median_distance_angstrom": 2.048}}}, "notes_on_the_results": {"remarks": ["HSE06's highest filled and lowest empty levels at Γ, which may be a defect's, lie 3.00, 3.13, 3.05, 2.86 eV apart in the cells. It puts the six levels on each side of the gap 1.17 eV further apart, on average, than r²SCAN does.", "No Tauc gap is given, since the fitted line ends below the cells' lowest transitions.", "The cells' own indices are 1.965, 1.971, 1.949, 1.948, and those cells' mean density is 5.742 g/cm³."]}, "run_times": ["melt and quench on the learned potential PET-MAD-S 1.6 (with VASP's single points, to correct its pressure), 6 runs (99 to 102 atoms): 2,044 to 3,855 s each on 16 vCPUs (AMD EPYC, Intel Xeon).", "r²SCAN+rVV10 relaxation in VASP, 6 runs (99 to 102 atoms): 1,061 to 5,676 s each on 16 vCPUs (AMD EPYC, Intel Xeon).", "r²SCAN response to a field in VASP, 4 runs (99 atoms): 1,681 to 3,403 s each on 16 vCPUs (AMD EPYC, Intel Xeon).", "r²SCAN+rVV10 force constants in VASP, 4 runs (99 atoms): 1,779 to 2,242 s each on 16 vCPUs (AMD EPYC).", "r²SCAN+rVV10 elastic constants in VASP, 6 runs (99 to 102 atoms): 1,831 to 3,496 s each on 16 vCPUs (AMD EPYC, Intel Xeon).", "HSE06 levels in VASP, 4 runs (99 atoms): 189 to 311 s each on 16 vCPUs (Intel Xeon).", "r²SCAN optical spectrum in VASP, 4 runs (99 atoms): 1,258 to 2,095 s each on 16 vCPUs (AMD EPYC, Intel Xeon)."]}